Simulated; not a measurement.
{"formula": "NaVO2F2", "space_group": "P2_1", "property": "point defect", "of": {"defect": "Si on V's site"}, "method": {"name": "DD-RSH-CAM supercell at one k-point, with the atoms held where r²SCAN left them after a search in PBEsol, and corrected for its size", "program": "VASP 6.6.1, with our DFT code for the band gap and the permittivities, and pydefect 0.10.1 for the correction", "known_error": "Four deep acceptors' levels were 0.4 to 1.2 eV deeper than measured."}, "notes": ["Charges from +3 to −1 were calculated, in a supercell of 72 atoms whose images lie 9.5 Å apart. There, at one mean-value k-point, away from Γ, VASP relaxed 16 defect structures with PBEsol, and then, with r²SCAN, the best at each charge that the defect held. A relaxation stops, often at its first step in the second functional, once it is predicted to gain under 4 meV more in the first or 8 meV in the second, and that gain is counted. One that runs out of steps may have up to 50 meV left. The size correction (after Kumagai and Oba) uses a static permittivity of 6 to 23 by axis.", "The remaining notes are on the crystal's structure and ground state.", "In a chromate or an alkali metal's vanadate, the gap in r²SCAN can be too wide, as four were by 15 to 23% in our tests."], "caution": "Some of these results are doubtful; see the notes after them.", "values": {"stable_charges": null, "transition_levels": null}, "structure": {"cell": {"a": 6.38, "b": 3.532, "c": 7.151, "beta": 109.55}, "sites": [["Na", "2a", 0.1294, 0, 0.2143], ["V", "2a", 0.3638, 0.0394, 0.7854], ["O", "2a", 0.2162, 0.0427, 0.5582], ["O", "2a", 0.4065, 0.5116, 0.8598], ["F", "2a", 0.1237, 0.9988, 0.8873], ["F", "2a", 0.3587, 0.4985, 0.2423]], "relaxed_in": "r²SCAN", "starting_structure": "a measured one from the Crystallography Open Database"}, "ground_state": {"method": "r²SCAN", "program": "our DFT code", "energy_above_hull_meV_per_atom": 0, "magnetic_order": "none"}, "notes_on_the_results": {"notes": ["VASP then ran DD-RSH-CAM on five of the defect's structures and on the perfect cell, with the atoms held. Those are the states that were stable in r²SCAN or might become so, and the hybrid hasn't tested any other charge. The valence-band top is the perfect cell's highest level, moved by r²SCAN's step from its k-point to the true top, and the gap of 6.2 eV is DD-RSH-CAM's by our DFT code. DD-RSH-CAM's share of exact exchange falls from 100% at short range to 31% at long range, which is the inverse of the crystal's electronic permittivity, and is half way between at 0.4 Å. Where a band edge is made of d levels whose shell isn't full, DD-RSH-CAM's gap can be far too wide: by 1 to 3 eV in the monoxides from MnO to NiO (Liu et al., 2020, J. Phys.: Condens. Matter 32, 015502). In our tests it is 0.7 eV too wide in TiO₂, whose shell is empty, and in LiCoO₂, whose cobalt has no moment, it is 6.5 eV where HSE06 gives 4.2.", "Its levels in DD-RSH-CAM aren't settled, since not every run finished soundly.", "Counting from the valence-band top, the study from r²SCAN's energies, in HSE06's gap of 3.9 eV, has (+2/+1) at 1.42 eV; (+1/0) at 1.76 eV; (0/−1) at 2.73 eV. That puts (+2/+1) 2.44 eV, (+1/0) 2.10 eV and (0/−1) 1.13 eV below HSE06's conduction-band bottom.", "These further numbers aren't settled. By DD-RSH-CAM's own states, at +2, +1, 0 and −1, (+2/0) lies 3.05 eV below the conduction-band bottom, and (0/−1) lies 1.18 eV below the conduction-band bottom."]}, "run_times": {"this_property": ["Our DFT code, r²SCAN DFPT permittivity and Born charges with their ground state (12 atoms, 60 k-points, further k-points of its own for the field's response): 14 s on 16 vCPUs (AMD EPYC).", "Our DFT code, RPA@r²SCAN dielectric matrix at one q-point with its ground state (12 atoms, 4 k-points, 633 empty bands, 150 eV screening cutoff): 13 s on 16 vCPUs (AMD EPYC).", "Our DFT code, DD-RSH-CAM single point (12 atoms, 60 k-points): 53 s on 16 vCPUs (AMD EPYC).", "Our DFT code, DD-RSH-CAM's screened stand-in single point with band energies (12 atoms, 60 k-points, bands at 4 k-points): 72 s on 16 vCPUs (AMD EPYC).", "Our DFT code, r²SCAN single point (12 atoms, 60 k-points): 9 s on 4 vCPUs (AMD EPYC).", "Our DFT code, HSE06 single point with band energies (12 atoms, 60 k-points, bands at 4 k-points): 59 s on 16 vCPUs (AMD EPYC).", "Our DFT code, r²SCAN single point with band energies (12 atoms, 128 k-points, bands at 4 k-points): 13 s on 4 vCPUs (AMD EPYC).", "Our DFT code, r²SCAN DFPT Γ-point phonons, permittivity and Born charges with their ground state (12 atoms, 60 k-points, further k-points of its own for the field's response): 30 s on 16 vCPUs (AMD EPYC).", "pydefect, finite-size charge corrections, 30 runs: 2 to 4 s each on 4 vCPUs, summing to 91 s.", "Its runs, timed or not, include those on the perfect crystal, and the semilocal search for the defect's structures."]}}